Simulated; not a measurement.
{"formula": "Bi2GeSe4", "space_group": "R-3m", "property": "refractive index and optical absorption", "method": {"name": "r²SCAN with spin–orbit coupling, by independent particles, with the shift that would give HSE06's gap without the coupling, and without excitons, local fields or phonons", "program": "dft", "known_error": "In our tests it missed 15 measured gaps of compounds of Tl, Pb or Bi by 0.4 eV on average, mostly too low, and eight refractive indices were 4% too high."}, "notes": ["Each transition is smeared by 0.1 eV, which limits how well an onset is placed.", "Local fields would lower the index and the absorption most for light polarised perpendicular to its layers. In our tests on four layered semiconductors, that index less the one within the layers was 0.2 to 0.6 too high, so a large birefringence may be half the real one, and a small one many times too small or of the wrong sign.", "The remaining notes are on the crystal's structure and ground state.", "The ground state's two gaps alone don't show whether spin–orbit coupling has inverted the bands.", "Without spin–orbit coupling, the gap in r²SCAN+rVV10 of a compound of Pb, Bi or Po can be far wider than the real one, as it is in PbTe and Bi₂Te₃.", "With spin–orbit coupling a gap in r²SCAN+rVV10 is usually too narrow, unless the bands are inverted, so it needn't be nearer the real one than the gap without."], "values": {"refractive_index_at_long_wavelengths": 5.03, "electronic_permittivity": 25.3, "refractive_index_at_589_nm": 5.13, "refractive_index_at_589_nm_by_polarisation": {"across c": 5.01, "along c": 5.39}, "birefringence_at_long_wavelengths": 0.466, "birefringence_at_589_nm": 0.377, "abbe_number": null, "onset_of_direct_absorption_at_1_per_μm_eV": 0.53, "onset_above_band_gap_eV": 0.16, "onset_of_direct_absorption_at_10_per_μm_eV": 1.14, "direct_absorption_at_589_nm_per_μm": 63, "efficiency_of_an_ideal_solar_cell_0.5_μm_thick_by_direct_absorption_percent": 7.9}, "structure": {"cell": {"a": 4.092, "c": 39.117}, "sites": [["Bi", "6c", 0, 0, 0.4237], ["Ge", "3a", 0, 0, 0], ["Se", "6c", 0, 0, 0.1307], ["Se", "6c", 0, 0, 0.2935]], "relaxed_in": "r²SCAN+rVV10", "starting_structure": "a calculated one from the Alexandria database"}, "ground_state": {"method": "r²SCAN+rVV10", "program": "dft", "energy_above_hull_meV_per_atom": 27, "magnetic_order": "none"}, "notes_on_the_results": {"notes": ["Every transition is moved up by 0.17 eV, which without the coupling would make the least direct gap 0.86 eV, as in HSE06. The coupling narrows r²SCAN's least direct gap by 0.48 eV, to 0.21 eV, which the shift makes 0.37 eV. It narrows r²SCAN's band gap by 0.48 eV, and the same change turns the 0.86 eV in HSE06 into 0.37 eV.", "Some polarisation reaches 1 per μm at 0.51 eV, and at 0.74 eV all of them do, a spread of 0.23 eV. By axis, it is first reached at 0.51 eV across c and 0.74 eV along c.", "Up to 7 eV, the mean ε₂, smoothed, has a peak of 32 at 2.5 eV.", "Light of 589 nm lies above the direct gap, so the index there is the real part of a complex one, which we haven't tested and which can change fast with the wavelength. The mean index doesn't rise from 656 nm to 486, where it is 5.31 and 4.53, so it has no Abbe number.", "Sunlight (AM1.5G) offers 67.3 mA/cm² above the band gap of 0.37 eV, of which a film 500 nm thick on a mirror, with no reflection at its front, absorbs 64.3. With only the radiative loss of a perfect absorber with that gap, a film's efficiency would be 7.9%.", "Without the coupling, by the same functional and shift, absorption would reach 1 per μm at 1.23 eV, which is 0.37 eV above its band gap of 0.86 eV; at 589 nm the absorption would be 40 per μm and the index 6.16; a film's efficiency would be 21.6%."]}, "run_times": {"this_property": ["r²SCAN single point, 2 runs (7 atoms): 4 s (64 k-points) and 9 s (256 k-points) on 4 vCPUs (AMD EPYC).", "r²SCAN single point with band energies, 2 runs (7 atoms, 64 k-points): 3 s (bands at 3 k-points) and 11 s (bands at 49 k-points) on 4 vCPUs (AMD EPYC).", "HSE06 single point with band energies (7 atoms, 100 k-points, bands at 4 k-points): 54 s on 16 vCPUs (AMD EPYC).", "r²SCAN+SOC single point with band energies (7 atoms, 64 k-points, with a search for the band edges): 66 s on 16 vCPUs (Intel Xeon).", "r²SCAN+SOC ground state and band symmetries (7 atoms, 6×6×6 k-mesh): 44 s on 16 vCPUs (AMD EPYC).", "r²SCAN+SOC single point with independent-particle optics (7 atoms, 256 k-points, 2,048-point k-mesh for the optics, 70 empty bands): 11 min on 16 vCPUs (AMD EPYC).", "r²SCAN single point with independent-particle optics (7 atoms, 256 k-points, 2,048-point k-mesh for the optics, 35 empty bands): 62 s on 16 vCPUs (Intel Xeon).", "r²SCAN single point with independent-particle optics (7 atoms, 98 k-points, 35 empty bands): 4.1 min on 4 vCPUs (AMD EPYC).", "Together these used 4.3 vCPU-hours."]}}